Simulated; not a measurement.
{"formula": "C20H24CuN2O4", "space_group": "P-1", "property": "band gap", "method": {"name": "HSE06, without phonons or spin–orbit coupling", "program": "dft", "known_error": "In our tests on nine magnetic oxides of copper, HSE06's gap was always wider than the measured one, by 1.4 eV on average."}, "notes": ["The least direct gap is taken within one spin.", "HSE06's band edges were sought on its k-mesh, at points where the ground state's bands lie at or near their edges, and where its own levels pointed to a narrower gap. So a place that symmetry doesn't fix is usually taken from those bands, and is only rough.", "Excitations within a partly filled d shell can absorb light far below this gap.", "Coordinates of k are in the reciprocal axes of the conventional cell.", "The remaining notes are on the crystal's structure and ground state.", "r²SCAN binds monovalent Cu in oxides too weakly against divalent Cu and the metal, by about 0.1 eV for each Cu atom in our test against measurement. So it makes Cu₂O unstable against CuO and Cu, though the real one is stable.", "r²SCAN+rVV10 can choose the wrong magnetic order, or give one to a crystal that really has none."], "caution": "The crystal's structure or ground state is in some doubt; see the notes after the results.", "values": {"band_gap_eV": 3.78, "gap_type": "indirect", "valence_top_at": "zone-boundary point k = (0.5, 0.5, 0.5)", "conduction_bottom_at": "zone-boundary point k = (0.5, 0, −0.5)", "least_direct_gap_eV": 3.88, "least_direct_gap_at": "near k = (−0.4, 0.13, 0.55)", "sizes_of_the_largest_moments_within_atomic_spheres_μB": {"Cu": 0.72}}, "structure": {"cell": {"a": 5.508, "b": 7.801, "c": 11.08, "alpha": 67.68, "beta": 90.42, "gamma": 77.27}, "sites": [["N", "2i", 0.0342, 0.1545, 0.0983], ["H", "2i", 0.0398, 0.124, 0.5132], ["H", "2i", 0.0539, 0.362, 0.4691], ["H", "2i", 0.1019, 0.7628, 0.3156], ["H", "2i", 0.1441, 0.5032, 0.2483], ["H", "2i", 0.2452, 0.9035, 0.7818], ["H", "2i", 0.3379, 0.5239, 0.6794], ["H", "2i", 0.3268, 0.5696, 0.4272], ["H", "2i", 0.3313, 0.9888, 0.3578], ["H", "2i", 0.3696, 0.7595, 0.633], ["H", "2i", 0.4028, 0.4513, 0.0799], ["H", "2i", 0.4341, 0.2111, 0.5437], ["H", "2i", 0.5118, 0.8396, 0.2877], ["Cu", "1a", 0, 0, 0], ["C", "2i", 0.0736, 0.6965, 0.7504], ["C", "2i", 0.076, 0.7303, 0.5156], ["C", "2i", 0.1048, 0.821, 0.8089], ["C", "2i", 0.1138, 0.4017, 0.2081], ["C", "2i", 0.2141, 0.249, 0.0587], ["C", "2i", 0.2302, 0.7189, 0.4038], ["C", "2i", 0.2325, 0.6733, 0.6459], ["C", "2i", 0.2606, 0.3729, 0.1132], ["C", "2i", 0.3446, 0.2171, 0.9473], ["C", "2i", 0.4209, 0.8406, 0.3747], ["O", "2i", 0.2496, 0.1169, 0.8991], ["O", "2i", 0.477, 0.7131, 0.0927]], "relaxed_in": "r²SCAN+rVV10", "starting_structure": "a measured one from the Crystallography Open Database"}, "ground_state": {"method": "r²SCAN+rVV10", "program": "dft", "energy_above_hull_meV_per_atom": 136, "band_gap_eV": 1.77, "magnetic_order": "ferromagnetic", "kind_of_order_is_decided_in_this_method": false}, "notes_on_the_results": {"notes": ["Both edges belong to the majority spin.", "The remaining notes are on the crystal's structure and ground state.", "Its volume ends 8% smaller than in the measured structure from which it began. The calculation leaves out thermal and zero-point expansion.", "The magnetic order is undecided, since the lowest states are too close to rank with confidence.", "The gap depends on the order: in r²SCAN+rVV10 and on the same k-points, another state, with opposed spins and no net moment, has a gap that is 0.08 eV wider."]}, "run_times": {"this_property": ["HSE06 single point with band energies (51 atoms, 24 k-points, bands at 5 k-points, spin-polarised): 30 s on 32 vCPUs (AMD EPYC)."]}}